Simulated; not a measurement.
{"formula": "Y4AlSe2", "space_group": "Cmcm", "property": "orbital make-up of the electronic states", "method": {"name": "r²SCAN+rVV10, with Löwdin's projections of the states", "program": "our DFT code", "known_error": "In our tests on 61 crystals, our DFT code and VASP agreed within 0.05 eV on a centre and 1 point on a share nine times in ten, but another choice of orbitals often changes a share by 10 to 60% of itself, and typically moves a centre by 0.1 eV, or by 0.3 for an early metal's d and 0.7 for a metal's p."}, "notes": ["Our DFT code projects the states on free atoms' orbitals, made orthogonal by Löwdin's method, and our own script averages over energy, so counts and shares are approximate.", "A shell's centre is the mean energy of the middle 80% of its filled states, over all its element's atoms, and its marks are the means around their 10% and 90% points. Its count includes its share of the bonds, so a formally empty shell has one too.", "Energies are from the Fermi level, and states are counted down to −17 eV. A shell may have gaps between its marks, so its centre is a mean and needn't be a level. Weight in a distant band can pull a mark far out, and the centre too.", "Densities of states are of both spins, and are converged to about 5%, except beside narrow peaks and in dips. Those at the Fermi level are averaged over about 0.1 eV, so beside a steep edge they take in its tail.", "The rest of the states lies in shells that aren't named, such as most elements' outer s, or in no orbital, as between the atoms. Most metals' empty p shells aren't projected on, so their neighbours' counts and shares take in part of that weight.", "The d shell of Y is wide enough to take in part of the neighbours' states, so its weight in the filled states and at the Fermi level can be too high.", "These states are calculated without spin–orbit coupling, which would split Se 4p."], "structure": {"cell": {"a": 3.993, "b": 13.345, "c": 13.751}, "sites": [["Y", "4a", 0, 0, 0], ["Y", "4c", 0, 0.4367, 0.25], ["Y", "8f", 0, 0.2745, 0.6251], ["Al", "4c", 0, 0.1043, 0.25], ["Se", "8f", 0, 0.3622, 0.0592]], "relaxed_in": "r²SCAN+rVV10", "starting_structure": "a calculated one from the Alexandria database"}, "values": {"filled_shells": {"Y 4d": {"electrons_per_atom": 2.1, "centre_eV": -2.3, "lower_mark_eV": -7.4, "upper_mark_eV": -0.2}, "Al 3p": {"electrons_per_atom": 2.5, "centre_eV": -1.47, "lower_mark_eV": -2.8, "upper_mark_eV": -0.7}, "Se 4p": {"electrons_per_atom": 4.5, "centre_eV": -4.92, "lower_mark_eV": -5.9, "upper_mark_eV": -4.1}}, "states_at_the_fermi_level_per_eV_per_atom": 0.64, "mean_states_per_eV_per_atom_in_ranges_from_the_fermi_level": {"−1.5 to 0 eV": 0.64, "−0.3 to 0 eV": 0.66, "0 to 0.3 eV": 0.68, "0 to 1.5 eV": 0.62}, "shares_at_the_fermi_level_percent": {"Y 4d": 84, "Al 3p": 4, "Se 4p": 2, "the rest": 9}, "states_at_the_fermi_level_per_eV_per_atom_of_its_element": {"Y 4d": 0.94, "Al 3p": 0.2, "Se 4p": 0.051}}, "ground_state": {"method": "r²SCAN+rVV10", "program": "our DFT code", "energy_above_hull_meV_per_atom": 34, "magnetic_order": "none"}, "notes_on_the_results": {"notes": ["Within 1.5 eV of the Fermi level the density of states, per eV and atom and averaged over about 0.1 eV, is highest (1.00) at −1.40 eV. It stays above half of that from −1.73 to −1.07 eV, which reaches beyond those 1.5 eV. Within 1.5 eV of the Fermi level it is lowest (0.27) at −0.95 eV."]}, "run_times": {"this_property": ["Our DFT code, r²SCAN+rVV10 single point with density of states (14 atoms, 243 k-points, 1,445-point k-mesh for the density of states): 65 s on 16 vCPUs (AMD EPYC)."]}}